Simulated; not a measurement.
{"formula": "Lu2O2(O2)", "space_group": "C2/m", "property": "surface energy and band edges", "of": {"face": "(0 0 1)", "termination": "O, with Lu at 0.49 Å beneath it as cut"}, "method": {"name": "r²SCAN on a slab, with HSE06 for the band edges that are marked so", "program": "dft", "known_error": "In our tests on ten faces, ionisation energies were on average 0.4 eV off in HSE06 and 0.8 in r²SCAN, and up to 1.1 and 1.7 too low (MgO), and seven faces' affinities 0.3 and 0.4 eV off on average, and up to 0.9 and 1.2; the surface energy is untested."}, "notes": ["The cut breaks 16.5 Lu–O (2.25 Å) bonds per nm², for the two new faces together.", "The slab is bare and stoichiometric. A learned potential (PET-OMat) chose its cut and starting positions, from which r²SCAN relaxed it, with its middle held. A reconstruction may have been missed.", "The remaining notes are on the crystal's structure and ground state.", "The gap in r²SCAN is typically 20 to 30% too narrow, by our tests."], "structure": {"cell": {"a": 6.762, "b": 3.577, "c": 6.035, "beta": 95.77}, "sites": [["Lu", "4i", 0.1795, 0, 0.2278], ["O", "4i", 0.1454, 0, 0.8535], ["O", "4i", 0.4042, 0, 0.5478]], "relaxed_in": "r²SCAN", "starting_structure": "a calculated one from the Alexandria database", "slab": {"atoms": 24, "thickness_A": 24.0, "surface_cell": {"a": 3.58, "b": 3.82, "gamma": 117.9}}}, "values": {"surface_energy_J_per_m2": 1.19, "ionisation_energy_eV": 5.84, "electron_affinity_eV": 1.54, "ionisation_energy_hse06_eV": 6.73, "electron_affinity_hse06_eV": 0.8, "gap_at_face_eV": 4.3, "tensile_surface_stress_averaged_over_directions_N_per_m": 4.7, "outer_atoms_move_out_from_slab_middle_A": {"O": 0.03}}, "ground_state": {"method": "r²SCAN", "program": "dft", "energy_above_hull_meV_per_atom": 25, "magnetic_order": "none"}, "run_times": {"this_property": ["The learned potential PET-OMat, first guess at the structure, which DFT may not use (6 atoms): 8 s on 4 vCPUs (Intel Xeon).", "The learned potential PET-OMat, screening and relaxations of candidate slabs, 3 runs (at most 128 atoms): from 34 s (1 face) to 2.4 min (14 faces) on 16 vCPUs (AMD EPYC), summing to 3.7 min.", "r²SCAN relaxation in a fixed cell, 2 runs (cell with vacuum, 6 steps): 11 s (18 atoms, 25 k-points) and 62 s (30 atoms, 15 k-points) on 4 vCPUs.", "r²SCAN single point (30 atoms, 18 k-points, cell with vacuum): 25 s on 16 vCPUs (AMD EPYC).", "r²SCAN single point, 3 runs: from 7 s (6 atoms, 162 k-points) to 15 s (18 atoms, 36 k-points, cell with vacuum) on 4 vCPUs (Intel Xeon), summing to 29 s.", "r²SCAN relaxation in a fixed cell, 4 runs (cell with vacuum): from 8 s (24 atoms, 25 k-points, 2 steps) to 27 s (42 atoms, 15 k-points, 5 steps) on 16 vCPUs (AMD EPYC), summing to 73 s.", "r²SCAN single point, 2 runs (cell with vacuum): 18 s (54 atoms, 12 k-points) and 20 s (42 atoms, 18 k-points) on 16 vCPUs (AMD EPYC).", "r²SCAN single point, 6 runs: from 11 s (18 atoms, 16 k-points, cell with vacuum) to 53 s (36 atoms, 12 k-points, cell with vacuum) on 4 vCPUs (AMD EPYC), summing to 2.5 min.", "r²SCAN single point with band energies, 3 runs (cell with vacuum): from 22 s (24 atoms, 36 k-points, bands at 61 k-points) to 44 s (42 atoms, 18 k-points, bands at 35 k-points) on 16 vCPUs (AMD EPYC), summing to 1.8 min.", "r²SCAN single point with band energies, 2 runs (6 atoms, bands at 1 k-point): 6 s (81 k-points) and 7 s (108 k-points) on 4 vCPUs (AMD EPYC).", "HSE06 single point with band energies (6 atoms, 81 k-points, bands at 8 k-points): 18 s on 16 vCPUs (Intel Xeon).", "HSE06 single point, 3 runs (cell with vacuum): from 30 s (36 atoms, 4 k-points) to 70 s (30 atoms, 8 k-points) on 16 vCPUs (AMD EPYC), summing to 2.2 min.", "Together these used 3.0 vCPU-hours.", "These runs were for 3 cuts of its faces together."]}}